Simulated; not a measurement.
{"formula": "HfO2", "space_group": "P4_2/nmc", "property": "a dopant's or impurity's charge states, levels and formation energy", "of": {"defect": "Er on Hf's site"}, "series": ["Guests on Hf's site in HfO2 (P4_2/nmc)", "Er on Hf's site in different crystals"], "results": {"r²SCAN": {"method": {"name": "r²SCAN supercell at one k-point, searched from several starting structures in PBEsol, corrected for its size, and set against HSE06's band edges, with the energies of the states that are stable or nearly so from a larger supercell of 144 atoms, with the 4f electrons of Er held in the core, as many as Er³⁺ has", "program": "VASP 6.6.1 for the supercells and the alignment of the band edges, and our DFT code for the host's permittivities, gap in HSE06 and competing phases, with our own scripts for the search, the relaxations and the size correction", "known_error": "As it's run here, 23 levels of single acceptors were 0.20 eV from measured ones on average, or 48% of their mean depth, and mostly too deep. It gave no value for 1 more, which may be the harder ones. The tests of the method as it's run here weren't blind: the calculation, and our rules for which values count, were refined after results on those cases had been seen, though nothing was fitted to them. With earlier builds and no larger supercell, a blind test missed our pass mark on 15 acceptors, whose depths were 0.20 eV from measured ones on average (75% of the mean depth), and mostly too large. Any level at which the 4f shell of Er gains or loses an electron is missing, and so is any charge that needs one. Formation energies were checked only for 8 interstitial 3d metals in Si, and were 0.43 eV (16%) from measured ones on average, and mostly too low.", "formation_energies": "They are VASP's, all raised by 0.20 eV, which is our DFT code's difference from it on single points at a charge of −1, each with its own elements. That is because VASP's PAW files here are lighter."}, "values": {"host_band_gap_in_HSE06_eV": 6.37, "stable_charges": [1, -1], "transition_levels": [{"charges": "+1/-1", "rests_on": "a bond between the host's own O atoms, which the guest hardly binds or doesn't bind, in the structure that was found", "above_valence_band_eV": 1.35, "below_conduction_band_eV": 5.02}], "formation_energy_with_fermi_level_at_valence_band_top_eV": {"+1": 0.01, "0": 1.9, "-1": 2.71}, "formation_energy_with_fermi_level_in_mid_gap_eV": -0.47, "growth_for_these_energies": {"favours_the_defect": "most", "chemical_potentials_from_elements_at_0_K_eV": {"Er": -8.21, "Hf": -9.07}, "in_equilibrium_with": ["O₂ gas at 1000 K and 1 bar", "solid Er₄Hf₃O₁₂ (structure by analogy)"]}, "further_charges_may_be_stable": true}, "bader_charges": {"method": "Bader's partition of r²SCAN's density in our DFT code, on VASP's structures and spins, in units of e. They are usually much smaller than formal charges.", "by_the_cell's_charge": {"+1": {"guest": 2.24, "atom_that_it_replaces": 2.74, "nearest_neighbours": [{"element": "O", "count": 8, "mean_charge": -1.3, "in_the_perfect_crystal": -1.37}]}, "−1": {"guest": 2.22, "atom_that_it_replaces": 2.74, "nearest_neighbours": [{"element": "O", "count": 8, "mean_charge": -1.39, "in_the_perfect_crystal": -1.37}]}}}, "second_code": {"method": "Our DFT code repeated the stable states in r²SCAN as single points on VASP's structures and spins, with its own PAW files and its own energies of the elements. It then searched each for a lower electronic state, with the spin free and the atoms held. The structures, the band edges, any change in a larger supercell and any hydrogen-like estimate are taken from the first calculation, so those aren't checked.", "levels_above_valence_band": {"(+1/−1)": {"VASP_eV": 1.35, "dft_eV": 1.36, "difference_as_percent_of_the_gap": 0.2}}, "formation_energy_from_the_elements_in_mid_gap": {"VASP_eV": 0.19, "dft_eV": 0.39, "difference_as_percent": 101.0}, "search_by_charge": {"+1": "It found no state more than 0.05 eV lower.", "−1": "It found no state more than 0.05 eV lower."}}}, "HSE06": {"method": {"name": "HSE06 supercell at one k-point, with the atoms relaxed from where r²SCAN left them after a search in PBEsol, and corrected for its size, with r²SCAN's changes of energy in a larger supercell of 144 atoms, with the 4f electrons of Er held in the core, as many as Er³⁺ has", "program": "Our DFT code, after the semilocal runs in VASP 6.6.1, with our own scripts for the search, the relaxations and the size correction", "known_error": "As it's run here, 22 levels of single acceptors were 0.12 eV from measured ones on average, or 29% of their mean depth. It gave no value for 2 more, which may be the harder ones. The tests of the method as it's run here weren't blind: the calculation, and our rules for which values count, were refined after results on those cases had been seen, though nothing was fitted to them. Any level at which the 4f shell of Er gains or loses an electron is missing, and so is any charge that needs one."}, "values": {"host_band_gap_eV": 6.33, "stable_charges": [1, -1], "transition_levels": [{"charges": "+1/-1", "rests_on": "a bond between the host's own O atoms, which the guest hardly binds or doesn't bind, in the structure that was found", "above_valence_band_eV": 1.49, "below_conduction_band_eV": 4.85}], "further_charges_may_be_stable": true}}, "DD-RSH-CAM": {"method": {"name": "DD-RSH-CAM supercell at one k-point, with the atoms relaxed from where r²SCAN left them after a search in PBEsol, and corrected for its size, with r²SCAN's changes of energy in a larger supercell of 144 atoms, with the 4f electrons of Er held in the core, as many as Er³⁺ has", "program": "Our DFT code, after the semilocal runs in VASP 6.6.1, with our own scripts for the search, the relaxations and the size correction", "known_error": "As it's run here, 20 levels of single acceptors were 0.53 eV from measured ones on average, or 122% of their mean depth, and mostly too deep. We count that as a miss. It gave no value for 4 more, which may be the harder ones. The tests of the method as it's run here weren't blind: the calculation, and our rules for which values count, were refined after results on those cases had been seen, though nothing was fitted to them. Any level at which the 4f shell of Er gains or loses an electron is missing, and so is any charge that needs one."}, "values": {"host_band_gap_eV": 7.35, "stable_charges": [1, -1], "transition_levels": [{"charges": "+1/-1", "rests_on": "a bond between the host's own O atoms, which the guest hardly binds or doesn't bind, in the structure that was found", "above_valence_band_eV": 2.16, "below_conduction_band_eV": 5.19}], "further_charges_may_be_stable": true}}}, "formation_energy_from_the_elements_in_mid_gap": {"about": "The guest comes from its element at 0 K, and any atom that it replaces returns to its own, so no compound limits their chemical potentials. The Fermi level is in the middle of HSE06's gap, and each method has its own lowest charge there. The elements have r²SCAN's structures and magnetic orders in each method, but for weak moments and moves worth under 0.05 eV, and any change that r²SCAN found in a larger supercell is added in each. Unless it's noted otherwise, the r²SCAN and rev-vdW-DF2 values are VASP's, shifted by our DFT code's difference from it on single points in r²SCAN. The HSE06 value comes from the same code and supercells as its levels, with no dispersion forces. The rev-vdW-DF2 value comes from single points in VASP on r²SCAN's structures and spins, at each charge within 0.5 eV of the lowest in r²SCAN. HSE06's and rev-vdW-DF2's formation energies haven't been checked against measurements. HSE06's value rests on elemental Hf, and a hybrid is poorly suited to a metal with partly filled d bands. The 4f electrons of Er are held in the core, in the metal too, which may move all these values alike by some tenths of an eV.", "r²SCAN": {"program": "VASP, shifted towards our DFT code", "charge": -1, "energy_eV": 0.39}, "HSE06": {"program": "our DFT code", "charge": -1, "energy_eV": 0.53, "by_charge_with_fermi_level_at_valence_band_top_eV": {"+1": 0.72, "−1": 3.7}}, "rev-vdW-DF2": {"program": "VASP, shifted towards our DFT code", "charge": -1, "energy_eV": 0.35}, "agreement": {"on_the_sign": "they agree", "spread_eV": 0.18, "spread_as_percent_of_the_mean_size": 43}}, "explaining_quantities": {"about": "These are for the first supercell, and the charges that came out stable, except those whose energy is only an estimate. Each functional relaxes from the last one's structure, and stops once it's predicted to gain under 8 meV more (16 in r²SCAN, after its first step), so distances may be a few hundredths of an Å off its own minimum, or still the last one's. One k-point can split bonds that should be equal, by as much as 6% for a soft centre in a narrow gap, and so a splitting of that size doesn't show a real distortion. A guest's move off its site may be false too. Orbitals are Kohn–Sham ones at the supercell's one k-point, which misses the band edges, and count from that functional's own valence-band top with no correction for the cell's charge, so they aren't transition levels. The nearest atoms needn't all be bonded.", "host_band_edges_on_r²SCAN's_structure_with_the_mean_potentials_aligned": {"r²SCAN": {"valence_band_top_eV": 0.0, "conduction_band_bottom_eV": 5.25}, "HSE06": {"valence_band_top_eV": -0.68, "conduction_band_bottom_eV": 5.68}}, "host_static_permittivity_in_r²SCAN_principal_values": [16.7, 175.3, 175.3], "r²SCAN": {"moments_and_shares": "within VASP's atomic spheres", "nearest_atoms_of_the_replaced_atom_Å": {"O": [2.05, 2.05, 2.05, 2.05, 2.39, 2.39, 2.39, 2.39]}, "by_charge": {"+1": {"nearest_atoms_Å": {"O": [2.19, 2.21, 2.22, 2.25, 2.36, 2.39, 2.42, 2.52]}, "guest_off_its_site_Å": 0.11, "largest_move_of_a_host_atom_Å": 1.18, "the_cell's_moment_μB": 0, "highest_filled_orbital": {"eV": -0.01, "percent_on_the_guest": 0}, "lowest_empty_orbital": {"eV": 4.2, "percent_on_the_guest": 4}}, "-1": {"no_atom_moved_in_this_functional": true, "nearest_atoms_Å": {"O": [2.42, 2.42, 2.42, 2.42]}, "guest_off_its_site_Å": 0.0, "largest_move_of_a_host_atom_Å": 0.16, "the_cell's_moment_μB": 0, "highest_filled_orbital": {"eV": -0.06, "percent_on_the_guest": 0}, "lowest_empty_orbital": {"eV": 5.44, "percent_on_the_guest": 1}}}}, "HSE06": {"moments_and_shares": "Hirshfeld's and Voronoi's, in our DFT code", "nearest_atoms_of_the_replaced_atom_Å": {"O": [2.06, 2.06, 2.06, 2.07, 2.38, 2.38, 2.38, 2.38]}, "by_charge": {"+1": {"nearest_atoms_Å": {"O": [2.23, 2.23, 2.26, 2.37, 2.38, 2.41, 2.5]}, "guest_off_its_site_Å": 0.1, "largest_move_of_a_host_atom_Å": 1.21, "the_cell's_moment_μB": 0, "highest_filled_orbital": {"eV": -0.01, "percent_on_the_guest": 0}, "lowest_empty_orbital": {"eV": 6.06, "percent_on_the_guest": 2}}, "-1": {"nearest_atoms_Å": {"O": [2.22, 2.22, 2.22, 2.22, 2.41, 2.42, 2.42, 2.42]}, "guest_off_its_site_Å": 0.0, "largest_move_of_a_host_atom_Å": 0.17, "the_cell's_moment_μB": 0, "highest_filled_orbital": {"eV": -0.04, "percent_on_the_guest": 0}, "lowest_empty_orbital": {"eV": 6.61, "percent_on_the_guest": 0}}}}, "DD-RSH-CAM": {"moments_and_shares": "Hirshfeld's and Voronoi's, in our DFT code", "nearest_atoms_of_the_replaced_atom_Å": {"O": [2.06, 2.06, 2.06, 2.06, 2.38, 2.38, 2.38, 2.39]}, "by_charge": {"+1": {"nearest_atoms_Å": {"O": [2.21, 2.23, 2.24, 2.27, 2.37, 2.39, 2.41, 2.5]}, "guest_off_its_site_Å": 0.1, "largest_move_of_a_host_atom_Å": 1.21, "the_cell's_moment_μB": 0, "highest_filled_orbital": {"eV": -0.03, "percent_on_the_guest": 0}, "lowest_empty_orbital": {"eV": 7.21, "percent_on_the_guest": 2}}, "-1": {"nearest_atoms_Å": {"O": [2.23, 2.23, 2.23, 2.23, 2.42, 2.42, 2.42, 2.42]}, "guest_off_its_site_Å": 0.0, "largest_move_of_a_host_atom_Å": 0.17, "the_cell's_moment_μB": 0, "highest_filled_orbital": {"eV": -0.05, "percent_on_the_guest": 0}, "lowest_empty_orbital": {"eV": 7.64, "percent_on_the_guest": 1}}}}}, "structure": {"host": {"relaxed_in": "r²SCAN", "relaxed_by": "our DFT code", "origin_choice": 2, "cell": {"a": 3.576, "c": 5.202}, "sites": [["Hf", "2a", 0.75, 0.25, 0.75], ["O", "4d", 0.25, 0.25, 0.0538]], "starting_structure": "a calculated one from the Materials Project"}, "defect_in_r²SCAN": {"supercell_vectors_Å": [[3.576, 7.153, -5.202], [3.576, 7.153, 5.202], [7.153, -3.576, -5.202]], "the_16_nearest_atoms_from_the_guest_by_charge_Å": {"+1": [["O", -0.12, 1.88, 1.12], ["O", 1.87, 0.04, -1.17], ["O", -0.13, -1.9, 1.13], ["O", -2.0, -0.06, -1.02], ["O", 1.81, -0.07, 1.52], ["O", -0.08, -1.81, -1.56], ["O", -0.05, 1.85, -1.55], ["O", -1.98, 0.05, 1.56], ["O", -2.03, -0.01, -2.5], ["Hf", 1.7, -1.62, -2.59], ["Hf", 1.65, 1.69, 2.6], ["Hf", -0.1, -3.52, -0.06], ["Hf", 3.53, -0.08, 0.04], ["Hf", -0.05, 3.58, -0.01], ["Hf", 1.75, -1.87, 2.57], ["Hf", -1.84, -1.75, 2.62]], "-1": [["O", 0.0, 1.89, 1.12], ["O", -1.9, 0.01, -1.12], ["O", 0.0, -1.9, 1.12], ["O", 1.9, 0.0, -1.12], ["O", 0.0, -1.83, -1.58], ["O", 1.83, -0.01, 1.58], ["O", 0.01, 1.83, -1.58], ["O", -1.83, 0.0, 1.59], ["Hf", 0.02, 3.56, -0.02], ["Hf", -3.56, 0.01, 0.02], ["Hf", -0.01, -3.56, -0.02], ["Hf", 3.57, -0.01, 0.02], ["Hf", 1.78, -1.76, -2.61], ["Hf", -1.79, 1.76, -2.61], ["Hf", 1.76, 1.78, 2.62], ["Hf", -1.76, -1.79, 2.62]]}}}, "notes": {"on all the methods": ["Charges from +1 to −1 were calculated, in a supercell of 60 atoms whose images lie 9.5 Å apart. There, at one mean-value k-point, away from Γ, VASP relaxed 58 defect structures with PBEsol, and then, with r²SCAN, the best at each charge that the defect held. A relaxation stops, often at its first step in the second functional, once it is predicted to gain under 4 meV more in the first or 8 meV in the second (16 after its first step), and that gain is counted. One that runs out of steps may have up to 50 meV left. The size correction (after Kumagai and Oba) uses a static permittivity of 17 to 175 by axis. Of the structures in PBEsol, 28 began from random distortions, at charges of +1, 0 and −1, and 22 of these came to no usable end. Where PBEsol left other forms near the best there, the lowest few were relaxed in r²SCAN too. Next, three in PBEsol began from the best structure of a nearby charge, which led to a lower state at a charge of +1. Last, at +1, ten in PBEsol began with two of the host's O atoms joined. That stage, with its finds carried to nearby charges, lowered the first supercell's own state by 0.53 eV at +1.", "The 4f electrons of Er are held in the core, so any band edge, level or trapping that they would bring is left out.", "The search didn't go past a charge of +1, at which two O are bonded to each other. Such a state can often take a further hole, so a higher charge may be stable.", "This Er has no valence electron left to give once the defect's charge is −1, so at +1 the further holes are on the host's atoms.", "Only the nearest neighbours are listed, so longer bonds may be left out.", "Every value leaves out spin–orbit coupling, which in r²SCAN hardly changes the host's gap.", "The host was relaxed with its symmetry kept. On a coarser k-mesh that both codes took, VASP's gap with the supercell's PAW files differs from our DFT code's in HSE06 by −0.059 eV (−0.9%), and in DD-RSH-CAM by −0.156 eV (−2.1%). The conduction-band bottom is set by our DFT code's gap, so depths below it from VASP's cells would change by as much against VASP's own.", "DD-RSH-CAM's share of exact exchange comes from the electronic permittivity in r²SCAN, and wasn't made self-consistent. Fitted to the screening in the random-phase approximation on r²SCAN's bands, its inverse range is 1.53 Å⁻¹.", "The search can still miss a lower structure. In 91 settled defects of a random sample, twelve further random starting structures at each charge that they held lowered the least energy at some Fermi level by over 0.1 eV in 11, in r²SCAN's first supercell. The median of those falls was 0.4 eV (17% of the gap), and the largest 1.9 eV. Counting unstable charges too, 27 of 424 states fell by over 0.1 eV. This record's values include no such further random structures.", "To scale any error here, 0.1 eV is 1.6% of this crystal's gap in HSE06. The tests and other runs of ours that the methods' notes cite mostly used earlier builds of the programs."], "on r²SCAN": ["Aligned by the mean electrostatic potential, HSE06's valence-band top lies 0.68 eV below r²SCAN's, and its conduction-band bottom 0.43 eV above r²SCAN's, whose gap is 5.25 eV with the supercell's settings. Unless it is said below, a deep level stays put while those edges move, so its depth changes by that edge's shift.", "With r²SCAN, VASP also relaxed the states that are stable or nearly so in a larger supercell, of 144 atoms whose images lie 12.6 Å apart, and corrected them likewise. That changed their energies by −0.10 eV at +1, −0.08 eV at 0, +0.06 eV at 0 with the hole trapped and +0.04 eV at −1. The results include those changes, while the structures are the first cell's. Any other charge takes the change of the nearest one that was repeated without a trapped carrier. Counting from the valence-band top, the first cell alone gave (+1/−1) at 1.28 eV.", "The level (+1/−1) takes more than one electron at once (negative U), and there the charge 0 lies 0.53 eV higher.", "At a charge of −1, it has 8 O at 2.20 to 2.42 Å, where Hf had 8 O at 2.06 to 2.39 Å. At a charge of +1, it has 8 O at 2.19 to 2.52 Å, where Hf had 8 O at 2.06 to 2.39 Å, and one O atom has moved 1.2 Å towards the defect's site, and two O have formed a bond of 1.48 Å.", "O₂ is taken as no richer than at 1000 K and 1 bar, and all else is at 0 K. With the Fermi level less than 3.65 eV below the conduction-band bottom its energy is below zero, so it would form until it had pushed the Fermi level back.", "HSE06 often makes so wide a gap too narrow, by a few tenths of an eV or, in the widest, by over 2 eV, so levels may lie further from one edge or both than is given, and one just inside the true gap may be missed. The edges' error also passes into the formation energies of charged states, and of those with a shallow or localised carrier.", "At a charge of +1, some of the holes are in a bond between the host's own O atoms. In r²SCAN the lowest such bond that we found in the perfect crystal, calculated likewise, has its own level (+2/0) 1.29 eV above the valence-band top. The defect's state in r²SCAN lies only 0.11 eV lower than it would with such holes in such bonds far away, so the level (+1/−1) is nearly the host's own.", "The chemical potentials rest on energies at 0 K in r²SCAN, by our DFT code, of the elements, the host and any competing phases, each relaxed within its symmetry and searched for lower magnetic states in small cells. Those phases were picked from lists of known and predicted crystals by earlier calculations and learned potentials' estimates, so one may have been missed. Unmeasured cells that seem to be only the host with a little of the guest weren't counted.", "The potentials depend on a compound of which our lists have no measured structure. If it isn't really so stable, the defect would usually cost less.", "In our DFT code's runs too the 4f electrons of Er were held in the core, which can put a potential that is counted from the metal some tenths of an eV off.", "Between the charges +1 and −1 this Er's Bader charge changes by only 0.02 e, so the carriers that make that difference probably lie mostly on the host's atoms."], "on HSE06": ["Our DFT code then relaxed the perfect cell and four of the defect's structures in HSE06, on the same lattice. The perfect cell's atoms moved by up to 0.02 Å, which gained 0.04 eV, and the defect's structures were given the same moves beforehand. The valence-band top and the gap of 6.33 eV are HSE06's by our DFT code for the crystal's own cell, whose atoms were relaxed likewise, but on a k-mesh and with its symmetry kept. That narrowed the gap by 0.03 eV.", "At each structure's end our DFT code searched for a lower electronic state, with the net spin free. The atoms were held in that search, so it can miss a state that is lower only once they have moved. For the states that count it found none more than 0.03 eV lower.", "With r²SCAN, VASP also relaxed the states that are stable or nearly so in a larger supercell, of 144 atoms whose images lie 12.6 Å apart, and corrected them likewise. That changed their energies by −0.10 eV at +1, −0.08 eV at 0 and +0.04 eV at −1. HSE06 wasn't run in that cell, and its energies at those charges are given the same changes. Any other charge takes the change of the nearest one that was repeated without a trapped carrier. Where its own hole is spread and not trapped, that state takes the change of the one without it.", "As the Fermi level rises through the gap, the defect's charge goes from +1 to −1. (+1/−1) lies 1.49 eV above the valence-band top and 4.85 eV below the conduction-band bottom. It takes more than one electron at once (negative U), and there the charge 0 lies 0.76 eV higher.", "Counting from the valence-band top, the study from r²SCAN's energies, in HSE06's gap of 6.37 eV on r²SCAN's structure, has (+1/−1) at 1.35 eV.", "At a charge of −1, it has 8 O at 2.22 to 2.42 Å, where Hf had 8 O at 2.07 to 2.38 Å. At a charge of +1, it has 8 O at 2.20 to 2.50 Å, where Hf had 8 O at 2.07 to 2.38 Å, and one O atom has moved 1.2 Å towards the defect's site, and two O have formed a bond of 1.43 Å.", "The defect's own relaxation in HSE06 gained 0.05 eV at +1, 0.03 eV at 0 and 0.01 eV at −1.", "HSE06 often makes so wide a gap too narrow, by a few tenths of an eV or, in the widest, by over 2 eV, so levels may lie further from one edge or both than is given, and one just inside the true gap may be missed.", "At a charge of +1, some of the holes are in a bond between the host's own O atoms. In HSE06 the lowest such bond that we found in the perfect crystal, calculated likewise, has its own level (+2/0) 1.45 eV above the valence-band top. The defect's state in HSE06 lies only 0.08 eV lower than it would with such holes in such bonds far away, so the level (+1/−1) is nearly the host's own."], "on DD-RSH-CAM": ["Our DFT code then relaxed the perfect cell and four of the defect's structures in DD-RSH-CAM, on the same lattice. The perfect cell's atoms moved by up to 0.02 Å, which gained 0.02 eV, and the defect's structures were given the same moves beforehand. The valence-band top and the gap of 7.35 eV are DD-RSH-CAM's by our DFT code for the crystal's own cell, whose atoms were relaxed likewise, but on a k-mesh and with its symmetry kept. That narrowed the gap by 0.01 eV. DD-RSH-CAM's share of exact exchange falls from 100% at short range to 21% at long range, which is the inverse of the crystal's electronic permittivity, and is half way between at 0.3 Å. Where a band edge is made of d levels whose shell isn't full, DD-RSH-CAM's gap can be far too wide: by 1 to 3 eV in the monoxides from MnO to NiO (Liu et al., 2020, J. Phys.: Condens. Matter 32, 015502). In our tests it is 0.7 eV too wide in TiO₂, whose shell is empty, and in LiCoO₂, whose cobalt has no moment, it is 6.5 eV where HSE06 gives 4.2.", "At each structure's end our DFT code searched for a lower electronic state, with the net spin free. The atoms were held in that search, so it can miss a state that is lower only once they have moved. For the states that count it found none more than 0.03 eV lower.", "With r²SCAN, VASP also relaxed the states that are stable or nearly so in a larger supercell, of 144 atoms whose images lie 12.6 Å apart, and corrected them likewise. That changed their energies by −0.10 eV at +1, −0.08 eV at 0 and +0.04 eV at −1. DD-RSH-CAM wasn't run in that cell, and its energies at those charges are given the same changes. Any other charge takes the change of the nearest one that was repeated without a trapped carrier. Where its own hole is spread and not trapped, that state takes the change of the one without it.", "As the Fermi level rises through the gap, the defect's charge goes from +1 to −1. (+1/−1) lies 2.16 eV above the valence-band top and 5.19 eV below the conduction-band bottom. It takes more than one electron at once (negative U), and there the charge 0 lies 0.71 eV higher.", "Counting from the valence-band top, the study from r²SCAN's energies, in HSE06's gap of 6.4 eV, has (+1/−1) at 1.35 eV. That puts (+1/−1) 5.02 eV below HSE06's conduction-band bottom.", "At a charge of −1, it has 8 O at 2.23 to 2.42 Å, where Hf had 8 O at 2.07 to 2.38 Å. At a charge of +1, it has 8 O at 2.21 to 2.50 Å, where Hf had 8 O at 2.07 to 2.38 Å, and one O atom has moved 1.2 Å towards the defect's site, and two O have formed a bond of 1.41 Å.", "The defect's own relaxation in DD-RSH-CAM gained 0.08 eV at +1, 0.04 eV at 0 and 0.02 eV at −1.", "At a charge of +1, some of the holes are in a bond between the host's own O atoms. In DD-RSH-CAM the lowest such bond that we found in the perfect crystal, calculated likewise, has its own level (+2/0) 2.11 eV above the valence-band top. The defect's state in DD-RSH-CAM lies only 0.09 eV lower than it would with such holes in such bonds far away, so the level (+1/−1) is nearly the host's own."]}, "run_times": ["HSE06 single point, with a search for lower states, in our DFT code (60 atoms): 285 s on 8 vCPUs (AMD EPYC).", "HSE06 relaxation, with a search for lower states, in our DFT code, 5 runs (60 atoms): 189 to 1,220 s each on 8 vCPUs (AMD EPYC, Intel Xeon).", "HSE06 band edges of the host in our DFT code (6 atoms): 10 s on 16 vCPUs (AMD EPYC).", "HSE06 relaxation of the host's own cell in our DFT code (6 atoms): 26 s on 8 vCPUs (Intel Xeon).", "HSE06 band edges of the host in our DFT code (6 atoms): 33 s on 8 vCPUs (Intel Xeon).", "DD-RSH-CAM single point, with a search for lower states, in our DFT code (60 atoms): 470 s on 8 vCPUs (AMD EPYC).", "DD-RSH-CAM relaxation, with a search for lower states, in our DFT code, 5 runs (60 atoms): 292 to 1,771 s each on 8 vCPUs (AMD EPYC, Intel Xeon).", "DD-RSH-CAM band edges of the host in our DFT code (6 atoms): 11 s on 16 vCPUs (AMD EPYC).", "DD-RSH-CAM relaxation of the host's own cell in our DFT code (6 atoms): 35 s on 8 vCPUs (AMD EPYC).", "DD-RSH-CAM band edges of the host in our DFT code (6 atoms): 24 s on 8 vCPUs (AMD EPYC).", "HSE06 single point of a reference in our DFT code, 2 runs (2 atoms): 30 to 61 s each on 8 vCPUs (AMD EPYC).", "r²SCAN single point, with a search for lower states, in our DFT code, 3 runs (60 atoms): 50 to 59 s each on 8 vCPUs (AMD EPYC, Intel Xeon).", "r²SCAN single point of a reference in our DFT code, 2 runs (2 atoms): 5 to 7 s each on 8 vCPUs (AMD EPYC)."]}